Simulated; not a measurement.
{"formula": "C12H16MgO8", "space_group": "P2_1/c", "property": "band gap", "method": {"name": "HSE06, without phonons or spin–orbit coupling, but for the values that name the coupling", "program": "dft", "known_error": "In our tests on crystals other than halides to which it gave 4 to 6 eV, HSE06 missed 14 measured band gaps by 0.4 eV on average, nearly always too narrow, and 28 edges of absorption by as much, either way."}, "notes": ["Coordinates of k are in the reciprocal axes of the conventional cell."], "caution": "The crystal's structure or ground state is in some doubt; see the notes after the results.", "values": {"band_gap_eV": 4.62, "gap_type": "indirect", "valence_top_at": "zone-boundary point k = (0.5, 0, 0)", "conduction_bottom_at": "zone-boundary point k = (0, 0.5, 0.5)", "least_direct_gap_eV": 4.66, "least_direct_gap_at": "zone-boundary point k = (0, 0.5, 0.5)", "band_gap_with_spin_orbit_eV": 4.62}, "structure": {"cell": {"a": 11.954, "b": 7.652, "c": 7.041, "beta": 92.95}, "sites": [["Mg", "2a", 0, 0, 0], ["H", "4e", 0.0917, 0.1775, 0.2608], ["H", "4e", 0.1996, 0.6045, 0.9134], ["H", "4e", 0.2065, 0.1935, 0.5426], ["H", "4e", 0.2345, 0.6973, 0.5334], ["H", "4e", 0.2601, 0.0942, -0.0019], ["H", "4e", 0.2915, 0.1991, 0.221], ["H", "4e", 0.366, 0.6904, 0.818], ["H", "4e", 0.4549, 0.1115, 0.8169], ["C", "4e", 0.1058, 0.648, 0.1567], ["C", "4e", 0.2142, 0.6647, 0.0544], ["C", "4e", 0.228, 0.1802, 0.1059], ["C", "4e", 0.3979, 0.542, 0.0757], ["C", "4e", 0.4233, 0.6052, 0.8973], ["C", "4e", 0.475, 0.0626, 0.678], ["O", "4e", 0.0257, 0.753, 0.603], ["O", "4e", 0.1017, 0.5348, 0.284], ["O", "4e", 0.1306, 0.0981, 0.1758], ["O", "4e", 0.3004, 0.5767, 0.1618]], "relaxed_in": "r²SCAN+rVV10", "starting_structure": "a measured one from the Crystallography Open Database"}, "ground_state": {"method": "r²SCAN+rVV10", "program": "dft", "energy_above_hull_meV_per_atom": 192, "band_gap_eV": 3.76, "magnetic_order": "none"}, "notes_on_the_results": {"notes": ["Spin–orbit coupling doesn't change the gap in r²SCAN on this structure, and so is taken not to change HSE06's.", "The remaining notes are on the crystal's structure and ground state.", "Its volume ends 6% smaller than in the measured structure from which it began."]}, "run_times": {"this_property": ["HSE06 single point with band energies (74 atoms, 12 k-points, bands at 8 k-points): 41 s on 16 vCPUs (AMD EPYC).", "r²SCAN single point, 2 runs (74 atoms): 10 s (18 k-points) and 21 s (72 k-points) on 16 vCPUs (AMD EPYC).", "r²SCAN single point with band energies, 2 runs (74 atoms, 18 k-points): 22 s (bands at 34 k-points) and 38 s (bands at 68 k-points) on 16 vCPUs (AMD EPYC).", "r²SCAN+SOC single point with band energies (74 atoms, 18 k-points, with a search for the band edges over many further k-points): 31 s on 16 vCPUs (AMD EPYC).", "Together these used 43 vCPU-minutes.", "Of these, the runs added for a study of the band edges with spin–orbit coupling (methods run: r²SCAN, r²SCAN+SOC) used 33 vCPU-minutes.", "A calculation may also rest on runs that weren't added for it."]}}